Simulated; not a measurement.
{"formula": "Sr4Bi3F17", "space_group": "P1", "property": "orbital make-up of the electronic states", "method": {"name": "r²SCAN, with Löwdin's projections of the states", "program": "our DFT code", "known_error": "In our tests on 61 crystals, our DFT code and VASP agreed within 0.05 eV on a centre and 1 point on a share nine times in ten, but another choice of orbitals often changes a share by 10 to 60% of itself, and typically moves a centre by 0.1 eV, or by 0.3 for an early metal's d and 0.7 for a metal's p."}, "notes": ["Our DFT code projects the states on free atoms' orbitals, made orthogonal by Löwdin's method, and our own script averages over energy, so counts and shares are approximate.", "A shell's centre is the mean energy of the middle 80% of its filled states, over all its element's atoms, and its marks are the means around their 10% and 90% points. Its count includes its share of the bonds, so a formally empty shell has one too.", "What a shell has below the lowest energy that is counted, as in the 2s bands of N, O and F, is left out, so its count can be short.", "Energies are from the valence-band top, and states are counted down to −12 eV, or −17 for Bi 6s. A shell may have gaps between its marks, so its centre is a mean and needn't be a level. Weight in a distant band can pull a mark far out, and the centre too.", "The shares of the highest filled and the lowest empty state are means over any states that are degenerate with them. Those within 0.3 eV can differ, since a flatter band nearby can outweigh that state.", "The rest of the states lies in shells that aren't named, such as most elements' outer s, or in no orbital, as between the atoms. Most metals' empty p shells aren't projected on, so their neighbours' counts and shares take in part of that weight.", "The empty d shell of Sr is projected on for the shares, and not for the counts.", "The d shell of Sr is wide enough to take in part of the neighbours' states, so its weight in the filled states can be too high.", "These states are calculated without spin–orbit coupling, which would split Bi 6p.", "The remaining notes are on the crystal's structure and ground state.", "Without spin–orbit coupling, the gap in r²SCAN of a compound of Pb, Bi or Po can be far wider than the real one, as it is in PbTe and Bi₂Te₃.", "With spin–orbit coupling a gap in r²SCAN is usually too narrow, so it needn't be nearer the real one than the gap without."], "caution": "The crystal's structure or ground state is in some doubt; see the notes after the results.", "structure": {"cell": {"a": 9.132, "b": 9.16, "c": 9.196, "alpha": 73.14, "beta": 73.11, "gamma": 73.37}, "sites": [["Sr", "1a", 0, 0, 0], ["Sr", "1a", 0.037, 0.6392, 0.7886], ["Sr", "1a", 0.2024, 0.9529, 0.3564], ["Sr", "1a", 0.2507, 0.5943, 0.1528], ["Sr", "1a", 0.3541, 0.2056, 0.9459], ["Sr", "1a", 0.4025, 0.8556, 0.7461], ["Sr", "1a", 0.5619, 0.164, 0.3181], ["Sr", "1a", 0.6062, 0.8034, 0.0972], ["Bi", "1a", 0.1214, 0.2823, 0.5968], ["Bi", "1a", 0.4547, 0.518, 0.5078], ["Bi", "1a", 0.6846, 0.4419, 0.8925], ["Bi", "1a", 0.7668, 0.0756, 0.6662], ["Bi", "1a", 0.8456, 0.7456, 0.4344], ["Bi", "1a", 0.9212, 0.3533, 0.2134], ["F", "1a", 0.0178, 0.0651, 0.7002], ["F", "1a", 0.0573, 0.5637, 0.5215], ["F", "1a", 0.0555, 0.8257, 0.257], ["F", "1a", 0.0958, 0.1494, 0.1238], ["F", "1a", 0.1137, 0.2509, 0.3522], ["F", "1a", 0.1391, 0.4411, 0.0287], ["F", "1a", 0.1657, 0.7585, 0.9145], ["F", "1a", 0.2288, 0.1116, 0.7997], ["F", "1a", 0.2592, 0.4149, 0.7127], ["F", "1a", 0.2799, 0.74, 0.5923], ["F", "1a", 0.305, 0.9023, 0.0463], ["F", "1a", 0.3272, 0.0605, 0.5087], ["F", "1a", 0.3374, 0.391, 0.3921], ["F", "1a", 0.3766, 0.6961, 0.298], ["F", "1a", 0.4416, 0.0402, 0.1879], ["F", "1a", 0.4623, 0.3607, 0.075], ["F", "1a", 0.5093, 0.651, 0.9736], ["F", "1a", 0.5063, 0.5343, 0.7397], ["F", "1a", 0.5467, 0.2412, 0.5927], ["F", "1a", 0.5549, 0.9789, 0.8398], ["F", "1a", 0.6181, 0.6925, 0.4083], ["F", "1a", 0.638, 0.4297, 0.298], ["F", "1a", 0.6417, 0.9412, 0.5392], ["F", "1a", 0.6633, 0.2001, 0.8665], ["F", "1a", 0.7617, 0.9227, 0.2134], ["F", "1a", 0.7678, 0.6544, 0.7141], ["F", "1a", 0.7901, 0.2387, 0.095], ["F", "1a", 0.8118, 0.56, 0.0147], ["F", "1a", 0.843, 0.1342, 0.385], ["F", "1a", 0.8438, 0.8749, 0.894], ["F", "1a", 0.8463, 0.3306, 0.5806], ["F", "1a", 0.9505, 0.5832, 0.2598], ["F", "1a", 0.9672, 0.3544, 0.8208], ["F", "1a", 0.9643, 0.8605, 0.5606]], "relaxed_in": "r²SCAN", "starting_structure": "a guess, made by putting other elements into another crystal's structure, and relaxing or resizing it with learned potentials"}, "values": {"filled_shells": {"Bi 6s": {"electrons_per_atom": 1.9, "centre_eV": -6.95, "lower_mark_eV": -9.1, "upper_mark_eV": -0.3}, "Bi 6p": {"electrons_per_atom": 0.9, "centre_eV": -4.03, "lower_mark_eV": -4.8, "upper_mark_eV": -2.8}, "F 2p": {"electrons_per_atom": 5.7, "centre_eV": -2.51, "lower_mark_eV": -4.0, "upper_mark_eV": -1.3}}, "shares_within_0.3_eV_of_the_valence_band_top_percent": {"F 2p": 76, "Bi 6s": 22, "Bi 6p": 1, "Sr 4d": 1, "the rest": 1}, "shares_within_0.3_eV_of_the_conduction_band_bottom_percent": {"Bi 6p": 69, "F 2p": 17, "Sr 4d": 4, "Bi 6s": 1, "the rest": 8}, "shares_of_the_highest_filled_state_percent": {"F 2p": 76, "Bi 6s": 22, "Bi 6p": 1, "the rest": 1}, "shares_of_the_lowest_empty_state_percent": {"Bi 6p": 71, "F 2p": 16, "Sr 4d": 4, "Bi 6s": 2, "the rest": 8}}, "ground_state": {"method": "r²SCAN", "program": "our DFT code", "energy_above_hull_meV_per_atom": 0, "magnetic_order": "none"}, "notes_on_the_results": {"notes": ["The remaining notes are on the crystal's structure and ground state.", "The ground state's band edges weren't searched for again with spin–orbit coupling, so its gap with that may be too wide."]}, "run_times": {"this_property": ["Our DFT code, r²SCAN single point with density of states, 2 runs (48 atoms, 3×3×3 k-mesh, 7×7×7 k-mesh for the density of states): 12 to 14 min each on 16 vCPUs (AMD EPYC).", "Of these, the runs added for the analysis of the shells (methods run: r²SCAN) used 3.9 vCPU-hours.", "Of these, the runs added for the analysis of the band edges (methods run: r²SCAN) used 3.2 vCPU-hours.", "A calculation may also rest on runs that weren't added for it."]}}